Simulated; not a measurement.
{"formula": "Fe2Rh6B", "space_group": "Fm-3m", "property": "orbital make-up of the electronic states", "method": {"name": "r²SCAN, with Löwdin's projections of the states", "program": "our DFT code", "known_error": "In our tests on 61 crystals, our DFT code and VASP agreed within 0.05 eV on a centre and 1 point on a share nine times in ten, but another choice of orbitals often changes a share by 10 to 60% of itself, and typically moves a centre by 0.1 eV, or by 0.3 for an early metal's d and 0.7 for a metal's p."}, "notes": ["Our DFT code projects the states on free atoms' orbitals, made orthogonal by Löwdin's method, and our own script averages over energy, so counts and shares are approximate.", "A shell's centre is the mean energy of the middle 80% of its filled states, over all its element's atoms, and its marks are the means around their 10% and 90% points. Its count includes its share of the bonds, so a formally empty shell has one too.", "Energies are from the Fermi level, and states are counted down to −12 eV, or −17 for B 2p. A shell may have gaps between its marks, so its centre is a mean and needn't be a level. Weight in a distant band can pull a mark far out, and the centre too.", "Densities of states are of both spins, and are converged to about 5%, except beside narrow peaks and in dips. Those at the Fermi level are averaged over about 0.1 eV, so beside a steep edge they take in its tail.", "The rest of the states lies in shells that aren't named, such as most elements' outer s, or in no orbital, as between the atoms. Most metals' empty p shells aren't projected on, so their neighbours' counts and shares take in part of that weight.", "The remaining notes are on the crystal's structure and ground state.", "r²SCAN puts the magnetic metals Cr, Fe and Co too low in energy beside many of their compounds, so one that has been made can seem unstable, most of all where that element is among its competing phases.", "r²SCAN can give a metal moments that are too large, or that the real one lacks, and can choose the wrong order."], "structure": {"cell": {"a": 7.784}, "sites": [["Fe", "8c", 0.25, 0.25, 0.25], ["Rh", "24e", 0.2586, 0, 0], ["B", "4a", 0, 0, 0]], "relaxed_in": "r²SCAN", "starting_structure": "a calculated one from the Alexandria database"}, "values": {"filled_shells": {"Fe 3d": {"electrons_per_atom": 6.3, "centre_eV": -3.94, "lower_mark_eV": -5.4, "upper_mark_eV": -1.2}, "Rh 4d": {"electrons_per_atom": 8.3, "centre_eV": -2.96, "lower_mark_eV": -5.5, "upper_mark_eV": -0.8}, "B 2p": {"electrons_per_atom": 2.4, "centre_eV": -5.35, "lower_mark_eV": -6.8, "upper_mark_eV": -1.9}}, "states_at_the_fermi_level_per_eV_per_atom": 0.61, "mean_states_per_eV_per_atom_in_ranges_from_the_fermi_level": {"−1.5 to 0 eV": 1.13, "−0.3 to 0 eV": 0.52, "0 to 0.3 eV": 0.73, "0 to 1.5 eV": 0.97}, "shares_at_the_fermi_level_percent": {"Rh 4d": 80, "Fe 3d": 8, "B 2p": 2, "the rest": 10}, "states_at_the_fermi_level_per_eV_per_atom_of_its_element": {"Fe 3d": 0.23, "Rh 4d": 0.73, "B 2p": 0.088}}, "ground_state": {"method": "r²SCAN", "program": "our DFT code", "energy_above_hull_meV_per_atom": 30, "magnetic_order": "ferromagnetic"}, "notes_on_the_results": {"notes": ["Within 1.5 eV of the Fermi level the density of states, per eV and atom and averaged over about 0.1 eV, is highest (1.96) at −1.05 eV. It stays above half of that from −2.23 to −0.68 eV, which reaches beyond those 1.5 eV. Within 1.5 eV of the Fermi level it is lowest (0.51) at −0.20 eV."]}, "run_times": {"this_property": ["Our DFT code, r²SCAN single point with density of states (9 atoms, 8×8×8 k-mesh, 15×15×15 k-mesh for the density of states, spin-polarised): 25 s on 16 vCPUs (Intel Xeon)."]}}